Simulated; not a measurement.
{"formula": "Y4N2Te2Se", "space_group": "C2/m", "property": "spin–orbit splittings at the band edges", "method": {"name": "r²SCAN with spin–orbit coupling", "program": "dft", "known_error": "In our tests on 11 semiconductors with no atom heavier than tellurium, r²SCAN's split-off energies were typically 5% under the measured ones (in Carrier and Wei, arXiv:cond-mat/0403409), while its gaps are usually too narrow, and its spin splittings have had only one test against measurement (Sakano et al., arXiv:1205.3005)."}, "notes": ["The bands, and so the gap, were made self-consistent with spin–orbit coupling, with no atom moved.", "The crystal has an inversion, which with time reversal keeps every level twofold, so no band's spins are split.", "Coordinates of k are in the reciprocal axes of the conventional cell."], "caution": "The crystal's structure or ground state is in some doubt; see the notes after the results.", "values": {"r²SCAN_gap_without_the_coupling_eV": 0.73, "r²SCAN_gap_with_the_coupling_eV": 0.7, "valence_top_at": "near k = (0.5, 0, 0.38)", "conduction_bottom_at": "zone-boundary point k = (1, 0, −0.5)", "valence_spin_splitting_meV": 0, "valence_spin_splitting_coefficient_α_eV_Å": 0, "conduction_spin_splitting_meV": 0, "conduction_spin_splitting_coefficient_α_eV_Å": 0}, "structure": {"cell": {"a": 15.64, "b": 4.013, "c": 7.263, "beta": 106.5}, "sites": [["Y", "4i", 0.2104, 0, 0.1482], ["Y", "4i", 0.446, 0, 0.2262], ["N", "4i", 0.3233, 0, 0.0119], ["Te", "4i", 0.1344, 0, 0.5374], ["Se", "2a", 0, 0, 0]], "relaxed_in": "r²SCAN", "starting_structure": "a calculated one from the Alexandria database"}, "ground_state": {"method": "r²SCAN", "program": "dft", "energy_above_hull_meV_per_atom": 48, "magnetic_order": "none"}, "notes_on_the_results": {"notes": ["Without the coupling, neither edge is a threefold level that lies clear of the other bands, so no split-off energy is given.", "The remaining notes are on the crystal's structure and ground state.", "Without spin–orbit coupling, a narrow gap in r²SCAN of a compound of Sb, Te, Hg or Tl can be too wide as well as too narrow."]}, "run_times": {"this_property": ["r²SCAN+SOC single point with band energies (9 atoms, 80 k-points, with a search for the band edges over many further k-points): 21 s on 16 vCPUs (AMD EPYC)."]}}